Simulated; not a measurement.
{"formula": "Zn2SnGeP4", "space_group": "I-4", "property": "Seebeck coefficient against doping and temperature", "of": {"carriers": "holes"}, "method": {"name": "Boltzmann equation at a constant relaxation time, on HSE06's bands with spin–orbit coupling, as our own script fitted them to its levels and r²SCAN's", "program": "The DFT code and BoltzTraP2 26.3.1"}, "notes": ["BoltzTraP2 interpolated the bands from 501 k-points that symmetry leaves distinct, and misses further points near the edges by about 2 meV.", "Each mass is that of one parabolic band with as many holes and the same conductivity or Seebeck coefficient.", "The values without an axis are for grains of all orientations side by side.", "While one sign of carrier conducts, the coefficient depends on how the relaxation time changes with energy, and not on its length. The second set of values has scattering in proportion to the density of states, which in doped crystals missed measurements by more, nearly always falling short, and sometimes had the wrong sign.", "Doping only moves the Fermi level in the static crystal's bands, which is crude at 10²¹ per cm³. Phonon drag and polarons are left out, and whether the crystal can be so doped or so heated isn't calculated.", "The remaining notes are on the crystal's structure and ground state.", "The gap in r²SCAN is typically 20 to 30% too narrow, by our tests."], "caution": "Some of these results are doubtful; see the notes after them.", "structure": {"cell": {"a": 5.548, "c": 11.036}, "sites": [["Zn", "2a", 0, 0, 0], ["Zn", "2c", 0, 0.5, 0.25], ["Sn", "2b", 0, 0, 0.5], ["Ge", "2d", 0, 0.5, 0.75], ["P", "8g", 0.2349, 0.2417, 0.8694]], "relaxed_in": "r²SCAN", "starting_structure": "a calculated one from the Open Quantum Materials Database"}, "values": {"net_doping_per_cm3": [1e+18, 1e+19, 1e+20, 1e+21], "seebeck_coefficient_microvolt_per_K": {"300 K": [510, 315, 146, 42], "600 K": [619, 422, 233, 81], "900 K": [678, 480, 286, 115]}, "seebeck_coefficient_with_scattering_by_density_of_states_microvolt_per_K": {"300 K": [420, 234, 89, 24], "600 K": [542, 346, 170, 48], "900 K": [608, 411, 223, 71]}, "seebeck_coefficient_by_axis_microvolt_per_K": {"a": {"300 K": [508, 314, 145, 43], "600 K": [618, 420, 232, 82], "900 K": [677, 479, 285, 116]}, "c": {"300 K": [513, 318, 149, 41], "600 K": [622, 425, 236, 80], "900 K": [679, 481, 286, 114]}}, "conductivity_over_relaxation_time_1e18_per_ohm_m_s": {"300 K": [0.06, 0.6, 6.0, 59], "600 K": [0.059, 0.59, 5.9, 58], "900 K": [0.059, 0.59, 5.8, 56]}, "conductivity_over_relaxation_time_by_axis_1e18_per_ohm_m_s": {"a": {"300 K": [0.06, 0.6, 6.0, 58], "600 K": [0.059, 0.59, 5.9, 57], "900 K": [0.058, 0.58, 5.8, 55]}, "c": {"300 K": [0.059, 0.59, 6.0, 61], "600 K": [0.06, 0.6, 6.0, 59], "900 K": [0.06, 0.6, 6.0, 57]}}, "undoped_seebeck_coefficient_microvolt_per_K": {"900 K": -74}, "undoped_seebeck_coefficient_with_scattering_by_density_of_states_microvolt_per_K": {"900 K": -220}, "undoped_seebeck_coefficient_by_axis_microvolt_per_K": {"a": {"900 K": -93}, "c": {"900 K": -37}}, "undoped_conductivity_over_relaxation_time_1e18_per_ohm_m_s": {"900 K": 0.00011}, "undoped_conductivity_over_relaxation_time_by_axis_1e18_per_ohm_m_s": {"a": {"900 K": 0.00011}, "c": {"900 K": 0.0001}}, "undoped_carriers_of_each_sign_per_cm3": {"900 K": 880000000000000.0}, "fermi_level_below_the_valence_band_top_eV": {"300 K": [-0.07, -0.01, 0.07, 0.28], "600 K": [-0.22, -0.1, 0.03, 0.27], "900 K": [-0.39, -0.21, -0.02, 0.26]}, "conductivity_mass_in_electron_masses": {"300 K": [0.47, 0.47, 0.47, 0.47], "600 K": [0.47, 0.47, 0.48, 0.49], "900 K": [0.48, 0.48, 0.48, 0.5]}, "seebeck_mass_in_electron_masses": {"300 K": [1.1, 1.2, 1.3, 1.4], "600 K": [1.3, 1.3, 1.4, 1.4], "900 K": [1.4, 1.4, 1.4, 1.4]}, "highest_power_factor_over_relaxation_time_1e10_W_per_m_K2_s": {"300 K": 15, "600 K": 43, "900 K": 76}, "doping_at_that_power_factor_per_cm3": {"300 K": 3e+20, "600 K": 4e+20, "900 K": 7e+20}, "seebeck_coefficient_at_that_power_factor_microvolt_per_K": {"300 K": 85, "600 K": 128, "900 K": 140}, "with_a_coefficient_of_at_least_100_microvolt_per_K": {"highest_power_factor_over_relaxation_time_1e10_W_per_m_K2_s": {"300 K": 14}, "doping_at_that_power_factor_per_cm3": {"300 K": 2e+20}, "seebeck_coefficient_at_that_power_factor_microvolt_per_K": {"300 K": 101}}, "gap_of_these_bands_eV": 1.86}, "ground_state": {"method": "r²SCAN", "program": "dft", "energy_above_hull_meV_per_atom": 7, "magnetic_order": "none"}, "notes_on_the_results": {"notes": ["The bands are r²SCAN's, corrected by a fit to HSE06's own levels at 51 k-points. Near the edges the fit misses a point that is left out of it by about 6 meV, on average.", "The bands have a gap of 1.86 eV, against a gap of 1.38 eV in r²SCAN with spin–orbit coupling.", "Within 0.3 eV of their top, the valence bands have maxima at Γ (one valley, shared by 2 bands) and at Γ (one valley, 0.10 eV lower).", "The undoped values hang on the gap, and the coefficient above all on the assumption that electrons and holes have the same relaxation time. At 900 K they hold only for a perfect crystal, since a real one's defects can outnumber so few carriers. At 900 K the coefficient can be tens of μV/K off, since the sums count no state over 18 kT from the Fermi level. At 300 and 600 K the gap is too wide for the sums to give them.", "The highest power factor is sought among the dopings of 10¹⁷ to 10²¹ per cm³ that give the coefficient the carriers' own sign, and leave the Fermi level within 0.5 eV of the gap. At 300 K its coefficient is under 100 μV/K in size, so the carriers' own conduction of heat would leave a poor thermoelectric."], "on_the_method": {"known_error": "In our only tests with gaps over 1 eV in r²SCAN, on three oxides and TiCoSb, whose gaps reach 2.2 eV, it fell short of all 14 measured coefficients, typically by a third."}}, "run_times": {"this_property": ["r²SCAN+SOC single point with band energies, 8 runs (8 atoms, 4×4×4 k-mesh): from 9 s (bands at 13 k-points) to 33 s (bands at 132 k-points) on 16 vCPUs (AMD EPYC), summing to 2.8 min.", "r²SCAN+SOC single point with band energies, 2 runs (8 atoms, 4×4×4 k-mesh): 15 s (bands at 4 k-points) and 17 s (bands at 8 k-points) on 4 vCPUs (AMD EPYC).", "Gaussian-process model of a hybrid's correction to the bands, 3 runs: 3 s each on 4 vCPUs (AMD EPYC), summing to 9 s.", "HSE06+SOC single point with band energies, 2 runs (8 atoms, 32 k-points, light settings): 2.5 min (bands at 24 k-points) and 3.0 min (bands at 19 k-points) on 16 vCPUs (AMD EPYC).", "BoltzTraP2, band interpolation and Boltzmann transport (8 atoms, 16 bands, 501 irreducible k-points): 22 s on 4 vCPUs (AMD EPYC).", "BoltzTraP2, band interpolation and search for valleys (8 atoms, 16 bands, 501 irreducible k-points): 20 s on 4 vCPUs (AMD EPYC).", "Together these used 2.3 vCPU-hours."]}}